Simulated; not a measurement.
{"series": "Exchange of Me in InMe2(OiPr) with a co-reactant, in the gas", "what_changes": "the co-reactant", "about": "These values are gathered from the members' own records, and the series may have further members that aren't given here. A pair of members is compared in the methods that have both. The methods disagree on it if two put it in opposite orders, each by more than any stated margin, and it's otherwise too close to tell if one is within that margin. Signs are counted likewise. A percentage is null where the mean size is within the margin. Agreement between methods doesn't show that they're right.", "quantities": [{"quantity": "the reaction's enthalpy at 298 K, in kJ/mol", "methods_and_checks": ["Single points, in Gaussian bases, on PBE0-D3(BJ) structures, with shared vibrational and spin–orbit terms. CCSD(T) is in a triple-zeta basis, with MP2's correction to quadruple zeta. A member may never have been made. The check that follows covers only the members that are marked as within it. On 30 measured exchange enthalpies (nearly all the mean, per ligand, of replacing all of a centre's halides, methyls or hydrides with HF or water), ωB97M-V is off by a mean of 5 kJ/mol (11%), and passes the marks that were set beforehand."], "members": [{"member": "HF, which leaves F on the centre and gives H–Me", "ωB97M-V": -95.2, "PBE0-D3(BJ)": -90.6, "r²SCAN-D4": -105.5, "ωB97M(2)": -96.5, "CCSD(T)": -88.6}, {"member": "NH3, which leaves NH2 on the centre and gives H–Me", "ωB97M-V": -30.1, "PBE0-D3(BJ)": -27.7, "r²SCAN-D4": -33.0, "ωB97M(2)": -32.7, "CCSD(T)": -31.7}, {"member": "H2O, which leaves OH on the centre and gives H–Me", "ωB97M-V": -52.6, "PBE0-D3(BJ)": -49.7, "r²SCAN-D4": -61.1, "ωB97M(2)": -55.8, "CCSD(T)": -52.1}], "agreement": {"margin": 4.0, "all methods": {"on_each_member's_sign": {"agree": 3, "disagree": 0}, "on_each_pair's_order": {"agree": 3, "disagree": 0}}, "PBE0-D3(BJ) against ωB97M-V": {"on_each_member's_sign": {"agree": 3, "disagree": 0}, "on_each_pair's_order": {"agree": 3, "disagree": 0}, "mean_difference": 3.3, "mean_absolute_difference_as_percent_of_the_mean_size": 5.6, "mean_absolute_difference_in_changes_between_members_as_percent_of_their_mean_size": 3.4}, "r²SCAN-D4 against ωB97M-V": {"on_each_member's_sign": {"agree": 3, "disagree": 0}, "on_each_pair's_order": {"agree": 3, "disagree": 0}, "mean_difference": -7.23, "mean_absolute_difference_as_percent_of_the_mean_size": 12.2, "mean_absolute_difference_in_changes_between_members_as_percent_of_their_mean_size": 11.4}, "ωB97M(2) against ωB97M-V": {"on_each_member's_sign": {"agree": 3, "disagree": 0}, "on_each_pair's_order": {"agree": 3, "disagree": 0}, "mean_difference": -2.37, "mean_absolute_difference_as_percent_of_the_mean_size": 4.0, "mean_absolute_difference_in_changes_between_members_as_percent_of_their_mean_size": 2.9}, "CCSD(T) against ωB97M-V": {"on_each_member's_sign": {"agree": 3, "disagree": 0}, "on_each_pair's_order": {"agree": 3, "disagree": 0}, "mean_difference": 1.83, "mean_absolute_difference_as_percent_of_the_mean_size": 4.9, "mean_absolute_difference_in_changes_between_members_as_percent_of_their_mean_size": 12.6}}}, {"quantity": "the saddle point's enthalpy over the separate reactants at 298 K, in kJ/mol", "methods_and_checks": ["Single points, in Gaussian bases, on PBE0-D3(BJ) structures, with shared vibrational and spin–orbit terms. CCSD(T) is in a triple-zeta basis, with MP2's correction to quadruple zeta. A member may never have been made. The check that follows covers only the members that are marked as within it. A check on 9 measured activation energies (of β-hydride elimination from alkyls of B, Al and Ga, and of the decay of SiH4, Si2H6 and GeH4) missed its marks, as only 5 gave a saddle in PBE0. With ωB97M-V added for such saddles, 9 of the same cases give one, and ωB97M-V is off by a mean of 10 kJ/mol (6.3%), and most on Si2H6, whose saddle lies under its products. Its changes between like molecules are 83% off, and too few are clear for a verdict. Any complex of the two reactants isn't calculated here. Where a Lewis acid meets a base such as NH3 or H2O, the barrier from their complex can be higher by 100 kJ/mol or more."], "members": [{"member": "HF, which leaves F on the centre and gives H–Me", "ωB97M-V": 20.6, "PBE0-D3(BJ)": 16.3, "r²SCAN-D4": 2.0, "ωB97M(2)": 24.9, "CCSD(T)": 31.1}, {"member": "NH3, which leaves NH2 on the centre and gives H–Me", "ωB97M-V": 86.5, "PBE0-D3(BJ)": 76.0, "r²SCAN-D4": 67.6, "ωB97M(2)": 89.2, "CCSD(T)": 89.9}, {"member": "H2O, which leaves OH on the centre and gives H–Me", "ωB97M-V": 58.0, "PBE0-D3(BJ)": 51.5, "r²SCAN-D4": 38.7, "ωB97M(2)": 60.1, "CCSD(T)": 63.3}], "agreement": {"margin": 4.0, "all methods": {"on_each_member's_sign": {"agree": 2, "disagree": 0, "too_close_to_tell": 1}, "on_each_pair's_order": {"agree": 3, "disagree": 0}}, "PBE0-D3(BJ) against ωB97M-V": {"on_each_member's_sign": {"agree": 3, "disagree": 0}, "on_each_pair's_order": {"agree": 3, "disagree": 0}, "mean_difference": -7.1, "mean_absolute_difference_as_percent_of_the_mean_size": 12.9, "mean_absolute_difference_in_changes_between_members_as_percent_of_their_mean_size": 9.4}, "r²SCAN-D4 against ωB97M-V": {"on_each_member's_sign": {"agree": 2, "disagree": 0, "too_close_to_tell": 1}, "on_each_pair's_order": {"agree": 3, "disagree": 0}, "mean_difference": -18.9, "mean_absolute_difference_as_percent_of_the_mean_size": 34.4, "mean_absolute_difference_in_changes_between_members_as_percent_of_their_mean_size": 1.1}, "ωB97M(2) against ωB97M-V": {"on_each_member's_sign": {"agree": 3, "disagree": 0}, "on_each_pair's_order": {"agree": 3, "disagree": 0}, "mean_difference": 3.03, "mean_absolute_difference_as_percent_of_the_mean_size": 5.5, "mean_absolute_difference_in_changes_between_members_as_percent_of_their_mean_size": 3.3}, "CCSD(T) against ωB97M-V": {"on_each_member's_sign": {"agree": 3, "disagree": 0}, "on_each_pair's_order": {"agree": 3, "disagree": 0}, "mean_difference": 6.4, "mean_absolute_difference_as_percent_of_the_mean_size": 11.6, "mean_absolute_difference_in_changes_between_members_as_percent_of_their_mean_size": 10.8}}}]}